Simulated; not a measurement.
{"formula": "Sr3Pd4Sb4", "space_group": "Pmmm", "property": "Bader charges", "method": {"name": "r²SCAN+rVV10, with Bader's analysis of the density", "program": "our DFT code", "known_error": "In our tests on over 100 crystals, our DFT code's and VASP's mean charges of an element differed by 0.01 e in the median, and by about 0.3 e at most, in perchlorates, where our DFT code's match a calculation with all the electrons."}, "notes": ["Sites are numbered by element in the order of the structure's list, and are given only where an element's atoms differ by 0.05 e or more.", "A Bader charge is not an oxidation state: in a salt it's usually smaller, and in an alloy it also counts how the atoms share the space.", "Our own script averages the atoms' charges, and gives any maximum of the density on a bond between two like atoms of a non-metal or metalloid to those atoms.", "Electrons between the atoms, as in an electride, count as an atom's unless the density has a maximum there.", "The values leave out spin–orbit coupling."], "caution": "The crystal's structure or ground state is in some doubt; see the notes after the results.", "values": {"mean_charges_e": {"Sr": 1.43, "Pd": -0.66, "Sb": -0.41}, "charges_of_unlike_sites_e": {"Pd1": -0.5, "Pd2": -0.5, "Pd3": -0.83, "Sb1": -0.22, "Sb2": -0.6}, "mean_basin_volumes_Å3": {"Sr": 19.5, "Pd": 24.7, "Sb": 29.7}}, "structure": {"cell": {"a": 4.462, "b": 4.602, "c": 13.437}, "sites": [["Sr", "1a", 0, 0, 0], ["Sr", "2r", 0, 0.5, 0.3029], ["Pd", "1c", 0, 0, 0.5], ["Pd", "1h", 0.5, 0.5, 0.5], ["Pd", "2s", 0.5, 0, 0.1918], ["Sb", "2s", 0.5, 0, 0.3859], ["Sb", "2t", 0.5, 0.5, 0.107]], "relaxed_in": "r²SCAN+rVV10", "starting_structure": "a calculated one from the Open Quantum Materials Database"}, "ground_state": {"method": "r²SCAN+rVV10", "program": "our DFT code", "energy_above_hull_meV_per_atom": 10, "magnetic_order": "none"}, "notes_on_the_results": {"notes": ["The remaining notes are on the crystal's structure and ground state.", "The crystal lies 10 meV per atom above another structure of this formula, one from Alexandria in space group Immm."]}, "run_times": {"this_property": ["Our DFT code, r²SCAN+rVV10 single point with Bader charges (11 atoms, 324 k-points): 16 s on 16 vCPUs (AMD EPYC)."]}}